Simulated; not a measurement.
{"formula": "ZrSi2O6", "space_group": "C2/c", "property": "point defect", "of": {"defect": "interstitial Si"}, "method": {"name": "HSE06 supercell at one k-point, with the atoms held where r²SCAN left them after a search in PBEsol, and corrected for its size", "program": "VASP 6.6.1, with our DFT code for the band gap and the permittivities, and pydefect 0.10.1 for the correction"}, "notes": ["Charges from +4 to −2 were calculated, in a supercell of 72 atoms whose images lie 9.9 Å apart. There, at one mean-value k-point, away from Γ, VASP relaxed 26 defect structures with PBEsol, and then, with r²SCAN, the best at each charge that the defect held. A relaxation stops, often at its first step in the second functional, once it is predicted to gain under 4 meV more in the first or 8 meV in the second, and that gain is counted. One that runs out of steps may have up to 50 meV left. The size correction (after Kumagai and Oba) uses a static permittivity of 6.6 to 8.1 by axis.", "Each charge's spin was chosen at a k-point that splits degenerate levels, and in PBEsol unless another came close there, so a higher one may be the true one. Only its likeliest places were calculated, so a lower one may have been missed. Only the nearest neighbours are listed, so longer bonds may be left out.", "The remaining notes are on the crystal's structure and ground state.", "The gap in r²SCAN is typically 20 to 30% too narrow, by our tests."], "caution": "Some of these results are doubtful; see the notes after them.", "values": {"host_band_gap_eV": 6.79, "stable_charges": [4, 2, 1, 0, -1, -2], "transition_levels": [{"charges": "+4/+2", "above_valence_band_eV": 2.77, "below_conduction_band_eV": 4.02}, {"charges": "+2/+1", "above_valence_band_eV": 4.41, "below_conduction_band_eV": 2.37}, {"charges": "+1/0", "above_valence_band_eV": 4.78, "below_conduction_band_eV": 2.01}, {"charges": "0/-1", "above_valence_band_eV": 5.45, "below_conduction_band_eV": 1.33}, {"charges": "-1/-2", "above_valence_band_eV": 5.75, "below_conduction_band_eV": 1.04}]}, "structure": {"cell": {"a": 9.901, "b": 9.202, "c": 5.373, "beta": 109.2}, "sites": [["Zr", "4e", 0, 0.1175, 0.25], ["Si", "8f", 0.2011, 0.4208, 0.2432], ["O", "8f", 0.1228, 0.0643, 0.6418], ["O", "8f", 0.1447, 0.2553, 0.2124], ["O", "8f", 0.1442, 0.4998, 0.9595]], "relaxed_in": "r²SCAN", "starting_structure": "a calculated one from the Alexandria database"}, "ground_state": {"method": "r²SCAN", "program": "our DFT code", "energy_above_hull_meV_per_atom": 58, "magnetic_order": "none"}, "notes_on_the_results": {"notes": ["VASP then ran HSE06 on seven of the defect's structures and on the perfect cell, with the atoms held. Those are the states that were stable in r²SCAN or might become so, and the hybrid hasn't tested any other charge. The valence-band top is the perfect cell's highest level, moved by r²SCAN's step from its k-point to the true top, and the gap of 6.8 eV is HSE06's by our DFT code.", "As the Fermi level rises through the gap, the defect's charge goes from +4 to +2, then +1, then 0, then −1, then −2. (+4/+2) lies 2.77 eV above the valence-band top and 4.02 eV below the conduction-band bottom. It takes more than one electron at once (negative U), and there the charge +3 lies 1.05 eV higher. (+2/+1) lies 4.41 eV above the valence-band top and 2.37 eV below the conduction-band bottom. (+1/0) lies 4.78 eV above the valence-band top and 2.01 eV below the conduction-band bottom. (0/−1) lies 5.45 eV above the valence-band top and 1.33 eV below the conduction-band bottom. (−1/−2) lies 5.75 eV above the valence-band top and 1.04 eV below the conduction-band bottom.", "Counting from the valence-band top, the study from r²SCAN's energies, in the same gap, has (+4/+2) at 2.75 eV; (+2/+1) at 4.32 eV; (+1/0) at 4.74 eV; (0/−1) at 5.41 eV; (−1/−2) at 5.73 eV.", "At a charge of +2, it has 2 O at 1.79 to 1.85 Å. At a charge of +1, with one unpaired electron and 56% of the atoms' spin on one Si, it has 2 O at 1.97 Å. At a charge of 0, it has 2 O at 2.04 Å. At a charge of +4, it has 4 O at 1.61 to 1.76 Å, and one Si atom has moved 1.4 Å away from it. At a charge of −1, with one unpaired electron and 62% of the atoms' spin on one Si and one Zr, it has 1 O at 1.90 Å.", "In the study in r²SCAN, the last electron at a charge of −2 is bound hardly more deeply, if at all, than one that traps itself in the perfect crystal, which gains 0.96 eV with its self-interaction avoided. So it may belong or pass to the host, and that charge may not be stable. HSE06 often makes so wide a gap too narrow, by a few tenths of an eV or, in the widest, by over 2 eV, so levels may lie further from one edge or both than is given, and one just inside the true gap may be missed."], "on_the_method": {"known_error": "This sort of defect wasn't checked systematically, but donors' levels deeper than 0.1 eV were 0.3 eV from measured ones on average, and anion vacancies' 0.5 eV."}}, "run_times": {"this_property": ["Our DFT code, r²SCAN single point (18 atoms, 45 k-points): 8 s on 4 vCPUs (Intel Xeon 6975P-C).", "Our DFT code, HSE06 single point with band energies (18 atoms, 24 k-points, bands at 3 k-points): 52 s on 16 vCPUs (Intel Xeon).", "Our DFT code, r²SCAN single point with band energies (18 atoms, 90 k-points, bands at 4 k-points): 53 s on 4 vCPUs (AMD EPYC 7R43).", "Our DFT code, r²SCAN DFPT Γ-point phonons, permittivity and Born charges with their ground state (18 atoms, 45 k-points, further k-points of its own for the field's response): 26 s on 16 vCPUs (AMD EPYC).", "pydefect, finite-size charge corrections, 33 runs: 2 to 4 s each on 4 vCPUs, summing to 88 s.", "Its runs, timed or not, include those on the perfect crystal, and the semilocal search for the defect's structures."]}}